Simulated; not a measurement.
{"formula": "TiTa3V8", "space_group": "P3m1", "property": "electric field gradients and quadrupole couplings", "method": {"name": "r²SCAN", "program": "dft", "known_error": "In our tests on 74 crystals, 83 quadrupole couplings of various elements lay typically 10% from the measured ones, and within 25% four times in five, though small ones can be far off."}, "notes": ["The gradients are for atoms at rest. Vzz is the tensor's principal value of largest size. A coupling is the size of eQVzz/h, for the isotope's tabulated quadrupole moment Q (Stone, IAEA, INDC(NDS)-0833, 2021). A site's number counts its element's sites in the structure's order.", "Spin–orbit coupling is left out, which can move the gradients at and beside Ta. In our tests it moved some heavy elements' by next to nothing, and Bi's in Bi₂Se₃ by over half."], "caution": "Some of these results are doubtful; see the notes after them.", "values": {"sites": {"Ti": {"Vzz_1e21_V_per_m2": 0.69, "asymmetry": 0.0, "isotope": "49Ti", "quadrupole_coupling_size_MHz": 4.11, "highest_NQR_line_MHz": 0.88}, "Ta1": {"Vzz_1e21_V_per_m2": 4.89, "asymmetry": 0.0, "isotope": "181Ta", "quadrupole_coupling_size_MHz": 375, "highest_NQR_line_MHz": 80.3}, "Ta2": {"Vzz_1e21_V_per_m2": 0.6, "asymmetry": 0.0, "isotope": "181Ta", "quadrupole_coupling_size_MHz": 46.2, "highest_NQR_line_MHz": 9.9}, "Ta3": {"Vzz_1e21_V_per_m2": 0.4, "asymmetry": 0.0, "isotope": "181Ta", "quadrupole_coupling_size_MHz": 30.5, "highest_NQR_line_MHz": 6.54}, "V1": {"Vzz_1e21_V_per_m2": 6.63, "asymmetry": 0.0, "Vzz_axis": "along c", "isotope": "51V", "quadrupole_coupling_size_MHz": 8.33, "highest_NQR_line_MHz": 1.79}, "V2": {"Vzz_1e21_V_per_m2": 6.56, "asymmetry": 0.0, "Vzz_axis": "along c", "isotope": "51V", "quadrupole_coupling_size_MHz": 8.25, "highest_NQR_line_MHz": 1.77}, "V3": {"Vzz_1e21_V_per_m2": 2.38, "asymmetry": 0.99, "isotope": "51V", "quadrupole_coupling_size_MHz": 2.99, "highest_NQR_line_MHz": 0.573}, "V4": {"Vzz_1e21_V_per_m2": -2.74, "asymmetry": 0.92, "Vzz_axis": "at right angles to c", "isotope": "51V", "quadrupole_coupling_size_MHz": 3.44, "highest_NQR_line_MHz": 0.671}}}, "structure": {"cell": {"a": 5.053, "c": 8.052}, "sites": [["Ti", "1a", 0, 0, 0], ["Ta", "1a", 0, 0, 0.3751], ["Ta", "1b", "1/3", "2/3", 0.4999], ["Ta", "1b", "1/3", "2/3", 0.8751], ["V", "1c", "2/3", "1/3", 0.4372], ["V", "1c", "2/3", "1/3", 0.938], ["V", "3d", 0.4962, 0.5038, 0.187], ["V", "3d", 0.837, 0.163, 0.6878]], "relaxed_in": "r²SCAN", "starting_structure": "a calculated one from the Alexandria database"}, "ground_state": {"method": "r²SCAN", "program": "dft", "energy_above_hull_meV_per_atom": 29, "magnetic_order": "none"}, "notes_on_the_results": {"notes": ["By Löwdin's projections, V1's d orbitals hold 4.05 electrons, and dxy + dx²−y² − (dxz + dyz)/2 − dz² is −0.25, with z along the axis of Vzz; V2's d orbitals hold 4.08 electrons, and dxy + dx²−y² − (dxz + dyz)/2 − dz² is −0.23, with z along the axis of Vzz; V4's d orbitals hold 4.04 electrons, and dxy + dx²−y² − (dxz + dyz)/2 − dz² is +0.05, with z along the axis of Vzz. These counts move charge from anions to cations, so they compare only between sites with like neighbours, and to about 0.03 electron. A positive imbalance makes Vzz more positive, but uneven p orbitals, which aren't counted, often outweigh it.", "At Ti, Ta1, Ta2 and Ta3, a coarser mesh of k-points may change the gradient by up to a quarter, or by 0.04 × 10²¹ V/m² where it is small.", "Where the asymmetry is near 1, Vzz's sign and axis say little."]}, "run_times": {"this_property": ["r²SCAN single point with electric field gradients (12 atoms, 1,352 k-points): 26 s on 16 vCPUs (AMD EPYC).", "r²SCAN single point with electric field gradients (12 atoms, 600 k-points): 43 s on 4 vCPUs (AMD EPYC).", "r²SCAN single point (12 atoms, 600 k-points): 54 s on 4 vCPUs (AMD EPYC).", "Together these used 13 vCPU-minutes."]}}